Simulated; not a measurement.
{"material": "monolayer h-BN on Sc(10-10)", "family": "monolayer boron nitride on conductors", "design": {"channel": "h-BN", "contact": "Sc", "face": "(10-10)"}, "system": "monolayer h-BN on Sc(10-10)", "channel": "h-BN", "contact": "Sc", "contact_structure": "hcp", "contact_face": "(10-10)", "method": "One unstrained sheet on a slab of the contact, relaxed in r²SCAN+rVV10 by our DFT code, with 0.1 eV of Gaussian smearing, from a structure that the learned potential PET-MAD had chosen and relaxed. The free sheet's HSE06 band edges, with spin–orbit shifts from r²SCAN in VASP, are placed by the electrostatic potential at the sheet's innermost atoms. The values are the cells' weighted mean.", "check_against_measurements": {"summary": "Against published spectra on nine clean conductors (graphite, and faces of Cu, Ni, Pt, Ir, Rh and Ru, such as those of Fernandez et al.), the hole barriers were all too low, by 0.49 eV on average. The change from one contact to another was 0.40 eV off (root mean square), against 0.93 for predicting no change, or 0.39 against 0.52 without Ni. Rh counts at the upper of its two bands, and Ru at an upper band that was read by eye from a figure of Brugger et al. (2008). With the value that they state, the change is 1.14 eV off, against 1.44. A tenth measured contact gave no result. The other properties, the metallic compounds and the layered conductors but graphite weren't compared. These figures are from single relaxations, with no second start close to the contact.", "properties": {"hole barrier": {"bar": "missed, with an error in a change of 1.14 eV if Ru counts at its source's own value, against a bar of 0.40 and 1.44 for predicting no change, though the least resolved change rests on the 0.40 eV that its upper band gives", "least_change_taken_as_resolved": "0.4 eV"}}}, "known_limit": "A grown sheet's large moiré, with its tightly and loosely bound regions, isn't represented. Free h-BN's calculated conduction edge lies at Γ and near the vacuum level, so it is probably a diffuse state outside the sheet, which a contact would move. It was shifted rigidly all the same. The barrier to the sheet's own band at K is about 0.5 eV higher.", "limits": "This is an ideal, clean and static contact to an undoped sheet, unlike a metal that is evaporated straight onto one. The free sheet's edges are moved rigidly, which leaves out the contact's screening of the gap and the mixing of their states. Barriers read from transistors can be far lower. Only pure Fe, Co and Ni have spin, and no charge density wave is looked for, though a contact's free top layer can relax into one. The sheet can shift one thin slab's work function by up to about 0.3 eV.", "caution": "Some of these results are doubtful; see the notes after them.", "definitions": "The electron barrier is the sheet's conduction edge less the Fermi level, and the hole barrier the Fermi level less its valence edge. The spacing is between the two facing planes of atoms. The work of separation parts the two without letting either relax.", "free_sheet": {"structure": "honeycomb", "lattice_A": [2.499, 2.499], "ionisation_energy_eV": 6.576, "electron_affinity_eV": 0.955}, "values": {"electron_barrier_eV": 1.599, "hole_barrier_eV": 4.022, "work_function_of_slab_underside_eV": 3.669, "vacuum_level_change_on_adding_sheet_eV": -0.768, "rigid_work_of_separation_J_per_m2": 1.347, "spacing_between_outer_planes_A": 2.273}, "cells": [{"contact_thickness": "6 planes", "contact_strains": [0.039, -0.0291], "area_A2": 86.56, "weight": 0.5, "values": {"electron_barrier_eV": 1.589, "hole_barrier_eV": 4.032, "work_function_of_slab_underside_eV": 3.656, "vacuum_level_change_on_adding_sheet_eV": -0.804, "rigid_work_of_separation_J_per_m2": 1.325, "spacing_between_outer_planes_A": 2.385}, "largest_force_eV_per_A": 0.023, "structure_from_learned_potential": {"cell_A": [[-7.498, 4.329, 0.0], [-8.748, -6.494, 0.0], [0.0, 0.0, 24.524]], "symbols": ["B", "N", "B", "N", "B", "N", "B", "N", "B", "N", "B", "N", "B", "N", "B", "N", "B", "N", "B", "N", "B", "N", "B", "N", "B", "N", "B", "N", "B", "N", "B", "N", "Sc", "Sc", "Sc", "Sc", "Sc", "Sc", "Sc", "Sc", "Sc", "Sc", "Sc", "Sc", "Sc", "Sc", "Sc", "Sc", "Sc", "Sc", "Sc", "Sc", "Sc", "Sc", "Sc", "Sc", "Sc", "Sc", "Sc", "Sc", "Sc", "Sc"], "positions_A": [[-27.754, -4.483, 17.52], [-27.755, -3.038, 17.468], [-24.006, -6.643, 17.456], [-24.003, -5.201, 17.435], [-25.254, -4.485, 17.451], [-25.257, -3.04, 17.387], [-26.507, -2.314, 17.42], [-26.504, -0.874, 17.389], [-21.507, -6.643, 17.451], [-21.505, -5.202, 17.396], [-22.754, -4.485, 17.376], [-22.755, -3.038, 17.303], [-24.007, -2.314, 17.367], [-24.004, -0.876, 17.414], [-20.254, -4.484, 17.374], [-20.254, -3.036, 17.348], [-21.504, -2.312, 17.364], [-21.505, -0.875, 17.439], [-22.755, -0.154, 17.449], [-22.756, 1.29, 17.47], [-17.756, -4.485, 17.419], [-17.756, -3.039, 17.432], [-19.004, -2.315, 17.422], [-19.007, -0.873, 17.477], [-20.257, -0.152, 17.494], [-20.257, 1.291, 17.524], [-16.507, -2.317, 17.463], [-16.508, -0.872, 17.462], [-17.759, -0.15, 17.49], [-17.755, 1.291, 17.511], [-14.009, -2.318, 17.495], [-14.008, -0.873, 17.456], [0.006, -0.01, 13.531], [-3.259, -0.441, 13.562], [-6.503, -0.86, 13.625], [-9.746, -1.282, 13.564], [-12.999, -1.733, 13.529], [-5.368, 1.937, 12.556], [-8.618, 1.508, 12.551], [-11.873, 1.09, 12.564], [-7.626, -3.673, 12.564], [-10.869, -4.115, 12.576], [-14.622, -1.948, 10.855], [-1.625, -0.216, 10.855], [-4.874, -0.649, 10.855], [-8.123, -1.082, 10.855], [-11.372, -1.515, 10.855], [-12.497, -4.329, 9.78], [-6.998, 1.732, 9.78], [-10.248, 1.299, 9.78], [-5.999, -3.463, 9.78], [-9.248, -3.896, 9.78], [-12.997, -1.732, 8.06], [-16.246, -2.165, 8.06], [-3.249, -0.433, 8.06], [-6.498, -0.866, 8.06], [-9.748, -1.299, 8.06], [-10.872, -4.113, 7.0], [-5.374, 1.948, 7.0], [-8.623, 1.515, 7.0], [-11.872, 1.082, 7.0], [-7.623, -3.68, 7.0]]}, "structure_after_dft": {"cell_A": [[-7.498, 4.329, 0.0], [-8.748, -6.494, 0.0], [0.0, 0.0, 24.524]], "symbols": ["B", "N", "B", "N", "B", "N", "B", "N", "B", "N", "B", "N", "B", "N", "B", "N", "B", "N", "B", "N", "B", "N", "B", "N", "B", "N", "B", "N", "B", "N", "B", "N", "Sc", "Sc", "Sc", "Sc", "Sc", "Sc", "Sc", "Sc", "Sc", "Sc", "Sc", "Sc", "Sc", "Sc", "Sc", "Sc", "Sc", "Sc", "Sc", "Sc", "Sc", "Sc", "Sc", "Sc", "Sc", "Sc", "Sc", "Sc", "Sc", "Sc"], "positions_A": [[-28.102, -4.011, 16.044], [-28.095, -2.567, 16.189], [-24.342, -6.174, 16.323], [-24.336, -4.717, 16.281], [-25.592, -4.012, 16.142], [-25.62, -2.613, 15.766], [-26.845, -1.86, 15.968], [-26.835, -0.412, 15.943], [-21.848, -6.165, 16.275], [-21.832, -4.712, 16.251], [-23.08, -3.989, 16.109], [-23.066, -2.611, 15.638], [-24.369, -1.918, 15.228], [-24.38, -0.424, 15.345], [-20.58, -4.016, 16.012], [-20.562, -2.566, 15.788], [-21.82, -1.825, 15.539], [-21.814, -0.413, 15.261], [-23.103, 0.344, 15.045], [-23.101, 1.795, 15.64], [-18.071, -4.045, 15.681], [-18.081, -2.571, 15.85], [-19.322, -1.817, 15.935], [-19.313, -0.398, 15.78], [-20.514, 0.355, 15.198], [-20.59, 1.809, 15.7], [-16.825, -1.848, 15.992], [-16.842, -0.421, 16.269], [-18.092, 0.296, 16.063], [-18.096, 1.756, 16.1], [-14.354, -1.825, 15.903], [-14.346, -0.413, 16.298], [0.012, 0.072, 13.413], [-3.269, -0.475, 13.536], [-6.536, -1.039, 13.429], [-9.639, -1.266, 13.54], [-12.997, -1.782, 13.462], [-5.421, 1.948, 12.836], [-8.435, 1.549, 12.915], [-11.798, 1.049, 12.406], [-7.658, -3.685, 12.371], [-11.032, -4.069, 12.543], [-14.622, -1.948, 10.766], [-1.625, -0.216, 10.766], [-4.874, -0.649, 10.766], [-8.123, -1.082, 10.766], [-11.372, -1.515, 10.766], [-12.497, -4.329, 9.712], [-6.998, 1.732, 9.712], [-10.248, 1.299, 9.712], [-5.999, -3.463, 9.712], [-9.248, -3.896, 9.712], [-12.997, -1.732, 7.988], [-16.246, -2.165, 7.988], [-3.249, -0.433, 7.988], [-6.498, -0.866, 7.988], [-9.748, -1.299, 7.988], [-10.872, -4.113, 6.992], [-5.374, 1.948, 6.992], [-8.623, 1.515, 6.992], [-11.872, 1.082, 6.992], [-7.623, -3.68, 6.992]]}}, {"contact_thickness": "8 planes", "contact_strains": [0.039, -0.0291], "area_A2": 86.56, "weight": 0.5, "values": {"electron_barrier_eV": 1.609, "hole_barrier_eV": 4.012, "work_function_of_slab_underside_eV": 3.681, "vacuum_level_change_on_adding_sheet_eV": -0.732, "rigid_work_of_separation_J_per_m2": 1.37, "spacing_between_outer_planes_A": 2.161}, "largest_force_eV_per_A": 0.01, "structure_from_learned_potential": {"cell_A": [[-7.498, 4.329, 0.0], [-8.748, -6.494, 0.0], [0.0, 0.0, 27.386]], "symbols": ["B", "N", "B", "N", "B", "N", "B", "N", "B", "N", "B", "N", "B", "N", "B", "N", "B", "N", "B", "N", "B", "N", "B", "N", "B", "N", "B", "N", "B", "N", "B", "N", "Sc", "Sc", "Sc", "Sc", "Sc", "Sc", "Sc", "Sc", "Sc", "Sc", "Sc", "Sc", "Sc", "Sc", "Sc", "Sc", "Sc", "Sc", "Sc", "Sc", "Sc", "Sc", "Sc", "Sc", "Sc", "Sc", "Sc", "Sc", "Sc", "Sc", "Sc", "Sc", "Sc", "Sc", "Sc", "Sc", "Sc", "Sc", "Sc", "Sc"], "positions_A": [[-27.74, -4.483, 20.383], [-27.741, -3.038, 20.334], [-23.992, -6.643, 20.317], [-23.989, -5.201, 20.292], [-25.239, -4.485, 20.313], [-25.242, -3.039, 20.254], [-26.493, -2.314, 20.286], [-26.49, -0.874, 20.252], [-21.493, -6.642, 20.314], [-21.491, -5.202, 20.254], [-22.74, -4.485, 20.235], [-22.742, -3.038, 20.165], [-23.993, -2.314, 20.229], [-23.99, -0.875, 20.271], [-20.24, -4.484, 20.232], [-20.24, -3.036, 20.205], [-21.49, -2.312, 20.221], [-21.491, -0.874, 20.293], [-22.741, -0.154, 20.308], [-22.742, 1.29, 20.333], [-17.742, -4.485, 20.279], [-17.742, -3.039, 20.292], [-18.99, -2.315, 20.279], [-18.993, -0.873, 20.332], [-20.243, -0.152, 20.35], [-20.243, 1.291, 20.386], [-16.493, -2.317, 20.324], [-16.494, -0.872, 20.321], [-17.745, -0.15, 20.345], [-17.741, 1.291, 20.371], [-13.995, -2.317, 20.359], [-13.994, -0.873, 20.32], [0.004, -0.01, 16.381], [-3.258, -0.439, 16.414], [-6.504, -0.86, 16.478], [-9.748, -1.279, 16.414], [-12.999, -1.732, 16.382], [-5.369, 1.938, 15.406], [-8.62, 1.509, 15.402], [-11.875, 1.092, 15.415], [-7.626, -3.672, 15.413], [-10.869, -4.113, 15.424], [-14.622, -1.948, 13.721], [-1.625, -0.216, 13.721], [-4.874, -0.649, 13.721], [-8.123, -1.082, 13.721], [-11.372, -1.515, 13.721], [-12.497, -4.329, 12.69], [-6.998, 1.732, 12.69], [-10.248, 1.299, 12.69], [-5.999, -3.463, 12.69], [-9.248, -3.896, 12.69], [-12.997, -1.732, 10.787], [-16.246, -2.165, 10.787], [-3.249, -0.433, 10.787], [-6.498, -0.866, 10.787], [-9.748, -1.299, 10.787], [-10.872, -4.113, 9.762], [-5.374, 1.948, 9.762], [-8.623, 1.515, 9.762], [-11.872, 1.082, 9.762], [-7.623, -3.68, 9.762], [-11.372, -1.515, 8.062], [-14.622, -1.948, 8.062], [-1.625, -0.216, 8.062], [-4.874, -0.649, 8.062], [-8.123, -1.082, 8.062], [-9.248, -3.896, 7.0], [-12.497, -4.329, 7.0], [-6.998, 1.732, 7.0], [-10.248, 1.299, 7.0], [-5.999, -3.463, 7.0]]}, "structure_after_dft": {"cell_A": [[-7.498, 4.329, 0.0], [-8.748, -6.494, 0.0], [0.0, 0.0, 27.386]], "symbols": ["B", "N", "B", "N", "B", "N", "B", "N", "B", "N", "B", "N", "B", "N", "B", "N", "B", "N", "B", "N", "B", "N", "B", "N", "B", "N", "B", "N", "B", "N", "B", "N", "Sc", "Sc", "Sc", "Sc", "Sc", "Sc", "Sc", "Sc", "Sc", "Sc", "Sc", "Sc", "Sc", "Sc", "Sc", "Sc", "Sc", "Sc", "Sc", "Sc", "Sc", "Sc", "Sc", "Sc", "Sc", "Sc", "Sc", "Sc", "Sc", "Sc", "Sc", "Sc", "Sc", "Sc", "Sc", "Sc", "Sc", "Sc", "Sc", "Sc"], "positions_A": [[-27.531, -4.878, 18.257], [-27.503, -3.429, 18.56], [-23.771, -7.086, 18.164], [-23.784, -5.627, 18.172], [-25.014, -4.905, 18.278], [-25.05, -3.454, 18.652], [-26.279, -2.72, 18.87], [-26.291, -1.283, 19.063], [-21.257, -7.012, 18.558], [-21.234, -5.585, 18.408], [-22.499, -4.869, 17.967], [-22.568, -3.426, 18.489], [-23.795, -2.724, 18.78], [-23.788, -1.291, 19.027], [-20.02, -4.887, 18.717], [-20.032, -3.424, 18.686], [-21.306, -2.709, 18.532], [-21.333, -1.27, 18.391], [-22.567, -0.561, 18.692], [-22.552, 0.897, 18.759], [-17.539, -4.882, 19.103], [-17.542, -3.424, 19.056], [-18.792, -2.678, 18.883], [-18.809, -1.307, 18.477], [-20.051, -0.556, 18.034], [-20.061, 0.921, 18.315], [-16.287, -2.692, 18.928], [-16.282, -1.311, 18.519], [-17.536, -0.626, 18.127], [-17.541, 0.881, 18.148], [-13.78, -2.725, 18.592], [-13.744, -1.27, 18.512], [0.092, -0.124, 16.442], [-3.162, -0.26, 16.474], [-6.59, -0.775, 16.29], [-9.87, -1.216, 16.407], [-12.97, -1.773, 16.352], [-5.246, 1.9, 15.559], [-8.693, 1.547, 15.333], [-12.056, 1.234, 15.747], [-7.593, -3.617, 15.763], [-10.817, -4.088, 15.608], [-14.622, -1.948, 13.716], [-1.625, -0.216, 13.716], [-4.874, -0.649, 13.716], [-8.123, -1.082, 13.716], [-11.372, -1.515, 13.716], [-12.497, -4.329, 12.766], [-6.998, 1.732, 12.766], [-10.248, 1.299, 12.766], [-5.999, -3.463, 12.766], [-9.248, -3.896, 12.766], [-12.997, -1.732, 10.857], [-16.246, -2.165, 10.857], [-3.249, -0.433, 10.857], [-6.498, -0.866, 10.857], [-9.748, -1.299, 10.857], [-10.872, -4.113, 9.828], [-5.374, 1.948, 9.828], [-8.623, 1.515, 9.828], [-11.872, 1.082, 9.828], [-7.623, -3.68, 9.828], [-11.372, -1.515, 8.102], [-14.622, -1.948, 8.102], [-1.625, -0.216, 8.102], [-4.874, -0.649, 8.102], [-8.123, -1.082, 8.102], [-9.248, -3.896, 7.101], [-12.497, -4.329, 7.101], [-6.998, 1.732, 7.101], [-10.248, 1.299, 7.101], [-5.999, -3.463, 7.101]]}}], "notes_on_the_results": {"notes": ["in the first cell, the atoms of the sheet's lowest plane lie from 1.57 to 2.85 Å over the contact's top plane, and the barriers are means over places that differ by up to 0.79 eV", "in the first cell, a second start, pressed to 2.2 Å from the contact, found a lower, close minimum, which is the one given", "in the second cell, the atoms of the sheet's lowest plane lie from 1.57 to 2.71 Å over the contact's top plane, and the barriers are means over places that differ by up to 0.68 eV", "in the second cell, a second start, pressed to 2.2 Å from the contact, found a lower, close minimum, which is the one given", "the sheet is chemically bound, by over 1 J/m², so mixed states may lie in its gap, and the barriers only say where the free sheet's edges would lie"]}, "run_times": ["starting structure from the learned potential PET-MAD, 2 runs (62 to 72 atoms): 31 to 38 s each on 16 vCPUs (AMD EPYC).", "r²SCAN+rVV10 relaxation in our DFT code, 7 runs (62 to 72 atoms): 257 to 1,271 s each on 16 vCPUs (AMD EPYC).", "r²SCAN+rVV10 single point in our DFT code (62 atoms): 90 s on 16 vCPUs (AMD EPYC).", "r²SCAN+rVV10 single points on the whole and its two parts in our DFT code, 2 runs (62 to 72 atoms): 73 to 143 s each on 16 vCPUs (AMD EPYC).", "r²SCAN+rVV10 single point in our DFT code (72 atoms): 118 s on 60 vCPUs (Intel Xeon)."]}